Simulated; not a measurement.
{"formula": "Yb2Co3O8", "space_group": "C2", "property": "Bader charges", "method": {"name": "r²SCAN+U (U = 2.3 eV on Co), with Bader's analysis of the density", "program": "our DFT code", "known_error": "In our tests on over 100 crystals, our DFT code's and VASP's mean charges of an element differed by 0.01 e in the median, and by about 0.3 e at most, in perchlorates, where our DFT code's match a calculation with all the electrons."}, "notes": ["Sites are numbered by element in the order of the structure's list, and are given only where an element's atoms differ by 0.05 e or more.", "A Bader charge is not an oxidation state: in a salt it's usually smaller, and in an alloy it also counts how the atoms share the space.", "Our own script averages the atoms' charges, and gives any maximum of the density on a bond between two like atoms of a non-metal or metalloid to those atoms.", "The values leave out spin–orbit coupling.", "The remaining notes are on the crystal's structure and ground state.", "The crystal's structure is within 0.1 Å of space group C2/m.", "r²SCAN binds trivalent Yb too weakly, by about 0.6 eV for each Yb atom beyond its usual error, and divalent YbCl₂ by 0.4, in our tests against measurement. It also puts Yb's filled 4f levels too high, which narrows the gap of a compound of divalent Yb or closes it.", "Beside the open 4f shell of trivalent Ce, Eu or Yb, the gap in r²SCAN+U usually opens at the 4f levels, and was 4 to 8 times too narrow in our tests on five oxides.", "r²SCAN+U can choose the wrong magnetic order, or give one to a crystal that really has none.", "With a U, an order of the d orbitals can distort a crystal far more than it really does."], "caution": "The crystal's structure or ground state is in some doubt; see the notes after the results.", "values": {"mean_charges_e": {"Yb": 2.18, "Co": 1.57, "O": -1.13}, "charges_of_unlike_sites_e": {"Co1": 1.51, "Co2": 1.66, "Co3": 1.54, "O1": -1.1, "O2": -1.09, "O3": -1.15, "O4": -1.19}, "mean_basin_volumes_Å3": {"Yb": 12.7, "Co": 7.1, "O": 11.7}}, "structure": {"cell": {"a": 10.569, "b": 5.756, "c": 4.919, "beta": 110.66}, "sites": [["Yb", "4c", 0.2237, 0, 0.6698], ["Co", "2a", 0, 0.2531, 0], ["Co", "2a", 0, 0.7623, 0], ["Co", "2b", 0, 0.5026, 0.5], ["O", "4c", 0.0997, 0.5083, 0.9078], ["O", "4c", 0.1046, 0.0009, 0.9487], ["O", "4c", 0.1077, 0.7251, 0.3904], ["O", "4c", 0.1107, 0.2792, 0.4011]], "relaxed_in": "r²SCAN+U (U = 2.3 eV on Co)", "starting_structure": "a guess, made by putting other elements into another crystal's structure, and relaxing or resizing it with learned potentials"}, "ground_state": {"method": "r²SCAN+U", "program": "our DFT code", "energy_above_hull_meV_per_atom": 45, "magnetic_order": "ferromagnetic", "kind_of_order_is_decided_in_this_method": false}, "notes_on_the_results": {"notes": ["The remaining notes are on the crystal's structure and ground state.", "The crystal's relaxation began in space group C2/m with 13 atoms in the primitive cell, and didn't keep that symmetry.", "The magnetic order is undecided, since the lowest states are too close to rank with confidence."]}, "run_times": {"this_property": ["Our DFT code, r²SCAN+U single point with Bader charges (13 atoms, 384 k-points, spin-polarised): 13 min on 16 vCPUs (Intel Xeon)."]}}